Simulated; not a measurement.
{"formula": "NaLiCl2", "space_group": "P4/mmm", "property": "spin–orbit splittings at the band edges", "method": {"name": "r²SCAN with spin–orbit coupling", "program": "dft", "known_error": "In our tests on 11 semiconductors with no atom heavier than tellurium, r²SCAN's split-off energies were typically 5% under the measured ones (in Carrier and Wei, arXiv:cond-mat/0403409), while its gaps are usually too narrow, and its spin splittings have had only one test against measurement (Sakano et al., arXiv:1205.3005)."}, "notes": ["The bands, and so the gap, were made self-consistent with spin–orbit coupling, with no atom moved.", "The crystal has an inversion, which with time reversal keeps every level twofold, so no band's spins are split.", "The remaining notes are on the crystal's structure and ground state.", "The gap of a halide in r²SCAN is typically 25 to 35% too narrow, by our tests."], "values": {"r²SCAN_gap_without_the_coupling_eV": 6.4, "r²SCAN_gap_with_the_coupling_eV": 6.36, "valence_top_at": "Γ", "conduction_bottom_at": "Γ", "valence_split_off_energy_eV": 0.13, "valence_spin_splitting_meV": 0, "valence_spin_splitting_coefficient_α_eV_Å": 0, "conduction_spin_splitting_meV": 0, "conduction_spin_splitting_coefficient_α_eV_Å": 0}, "structure": {"cell": {"a": 3.82, "c": 5.399}, "sites": [["Na", "1a", 0, 0, 0], ["Li", "1d", 0.5, 0.5, 0.5], ["Cl", "1b", 0, 0, 0.5], ["Cl", "1c", 0.5, 0.5, 0]], "relaxed_in": "r²SCAN", "starting_structure": "a calculated one from the Alexandria database"}, "ground_state": {"method": "r²SCAN", "program": "dft", "energy_above_hull_meV_per_atom": 34, "magnetic_order": "none"}, "notes_on_the_results": {"notes": ["Without the coupling, the valence edge at Γ has three levels within 5.7 meV. With it, the second pair of levels there lies 4.3 meV lower than the first, and the third 129 meV lower. That fits one threefold level which the crystal field has split, with a split-off energy of 127 meV, though the levels' orbitals weren't examined.", "Without the coupling, the conduction edge isn't a threefold level that lies clear of the other bands, so it gets no split-off energy."]}, "run_times": {"this_property": ["r²SCAN+SOC single point with band energies (4 atoms, 108 k-points, with a search for the band edges over many further k-points): 9 s on 4 vCPUs (Intel Xeon)."]}}